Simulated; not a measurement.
{"material": "amorphous Ti₀.₇Si₀.₃O₂ on monolayer MoS₂", "family": "amorphous insulators on monolayer channels", "design": {"channel": "MoS2", "host": "Ti", "guest": "Si", "share": 0.3, "nitrogen": 0}, "what": "one periodic stack of amorphous Ti₀.₇Si₀.₃O₂ and monolayer MoS₂, with two interfaces", "formula": "Mo12Ti28H8O84S24Si12", "method": "A stack is periodic, with one perfect trigonal prismatic sheet of 12 formula units between the two faces of a film of the insulator. The film was melted and quenched alone by the learned potential PET-MAD, with every mass set to 25 u, and four hydrogens on each face, which extra anions balance (two H₂O in an oxide). Restraints kept it within 21 Å, the anions apart, and each hydrogen on an anion near its face. That potential, with D3's dispersion, laid the sheet on the film and set the stack's height. Then r²SCAN+rVV10 relaxed its atoms for up to about eight steps at Γ, and r²SCAN at one other k-point lined up the sheet and the film's middle by the potentials at their atoms. The insulator's edges are medians over 6 cells of the glass alone, which PET-MAD quenched and r²SCAN relaxed. They are from PBE0 with 1/ε∞ of exact exchange, in one snapshot of PET-MAD's zero-point and 300 K vibrations. The sheet is cut from the 2H crystal, as r²SCAN+rVV10 relaxes that. Its edges are the free sheet's in HSE06, each moved as spin–orbit coupling moves r²SCAN's. The code is our DFT code, but for the crystal, the spin–orbit shifts and the glass's ε∞, which are VASP's.", "check_against_measurements": {"summary": "This method failed its check, against 20 barriers for holes by photoemission on MoS₂ and WS₂ of one or more layers. A change of insulator was 1.31 eV off (root mean square), where 0.5 was allowed and predicting no change gives 1.28. The values were 1.0 eV off, and the worst, one each of TiO₂ and ZnO, 2.5 eV. Three changes of channel on silica were 0.95 eV off, against 0.57. Six conduction edges by internal photoemission were from 0.4 eV too low to 1.4 eV too high. These figures are from before hydrogen was tethered to the anions in the melt. The channel's gap, which the barrier for electrons subtracts, is unchecked, as are the density, the permittivity and the bonds.", "properties": {}}, "caveats": ["The barriers rest on the dipoles of the film's faces, which the potential and the assumed amount of hydrogen set, and the standard errors leave that out. The potential feels no long-range field, and nothing keeps a film unpolarised. So a stack's barriers are for the film's middle, between faces whose own can differ by 2 eV. An insulator that is grown on a sheet may meet it quite differently, and its screening of the sheet's gap isn't included.", "A stack has a gap if r²SCAN gives it over 0.3 eV at its one k-point. The others are averaged in, and the mean is unsound if they are the majority.", "By our own rule, a cell is partly crystallised if its cations' strongest Bragg peak is over half a perfect crystal's. Glassy ones have 0.15 to 0.4 of it, and some lie between.", "The hybrid's gaps of these glasses can miss those of real films by about 2 eV either way. Silica's is 9.9 eV against a measured 8.9 (Afanas'ev and Stesmans, 2000).", "The quick quench leaves defects in some films, such as molecules of water, or silicon with under four anions."], "against_photoemission": "This very pair wasn't compared. In the check's TiO₂ on monolayer MoS₂, the barrier for holes is within 0.1 eV of one group's measured value. In the check's TiO₂ on multilayer MoS₂, the barrier for holes is 2.49 eV above one group's measured value. Those two groups' measurements conflict by about 2.5 eV, once the calculated change with thickness is allowed for. This design may miss by another amount.", "this_stack": {"electron_barrier_ev": 0.886, "hole_barrier_ev": 2.925, "r2scan_gap_at_one_k_point_ev": 1.716}, "mean_of_all_stacks": {"electron_barrier_ev": 1.023, "hole_barrier_ev": 2.79, "percent_with_a_gap": 100.0}, "partly_crystallised": false, "strongest_bragg_peak_of_the_cations": 0.191, "closest_pair_across_without_hydrogen": {"atoms": "S–O", "angstrom": 2.93}, "hydrogens_on_no_anion": 0, "oxygens_with_two_or_more_hydrogens": 1, "silicons_with_under_four_anions": 0, "quench_ps": 14.7, "structure_from_learned_potential": {"lattice_angstrom": [[11.0, 0.0, 0.0], [-5.5, 9.526, 0.0], [0.0, 0.0, 27.066]], "sites_fractional": [["Mo", 0.163, 0.6625, 0.0678], ["S", 0.8293, 0.3283, 0.0105], ["S", 0.8291, 0.3287, 0.1252], ["Mo", 0.3301, 0.9951, 0.0679], ["S", 0.9963, 0.6625, 0.0106], ["S", 0.996, 0.6617, 0.1253], ["Mo", 0.1637, 0.1617, 0.0678], ["S", 0.831, 0.8299, 0.0112], ["S", 0.8302, 0.8289, 0.1258], ["Mo", 0.3294, 0.4944, 0.0681], ["S", 0.9959, 0.1613, 0.0106], ["S", 0.9974, 0.1628, 0.1255], ["Mo", 0.4962, 0.8292, 0.0684], ["S", 0.163, 0.4954, 0.0106], ["S", 0.1624, 0.496, 0.125], ["Mo", 0.4974, 0.3282, 0.0673], ["S", 0.1631, 0.9946, 0.0105], ["S", 0.1639, 0.9957, 0.1254], ["Mo", 0.6638, 0.6621, 0.0681], ["S", 0.3303, 0.3288, 0.0102], ["S", 0.3318, 0.328, 0.1247], ["Mo", 0.8297, 0.9952, 0.0684], ["S", 0.4956, 0.6623, 0.0116], ["S", 0.4963, 0.6618, 0.1256], ["Mo", 0.6627, 0.1613, 0.0679], ["S", 0.3302, 0.8287, 0.0107], ["S", 0.3292, 0.829, 0.1254], ["Mo", 0.8296, 0.4952, 0.0677], ["S", 0.4967, 0.161, 0.0102], ["S", 0.4966, 0.1624, 0.1252], ["Mo", 0.9967, 0.8287, 0.0682], ["S", 0.6639, 0.496, 0.0103], ["S", 0.6631, 0.4947, 0.1252], ["Mo", 0.9958, 0.3284, 0.0679], ["S", 0.6633, 0.9946, 0.0109], ["S", 0.6631, 0.9959, 0.1257], ["O", 0.3619, 0.3622, 0.6344], ["Si", 0.1789, 0.0512, 0.3221], ["Ti", 0.6269, 0.3419, 0.4205], ["O", 0.4161, 0.3825, 0.3462], ["O", 0.7702, 0.6966, 0.3046], ["Ti", 0.1739, 0.4827, 0.4326], ["O", 0.0111, 0.9059, 0.756], ["O", 0.3594, 0.6008, 0.4095], ["O", 0.9041, 0.1137, 0.3786], ["O", 0.3228, 0.0531, 0.5514], ["Ti", 0.9078, 0.4902, 0.3649], ["O", 0.0377, 0.1487, 0.7377], ["O", 0.6228, 0.0807, 0.3281], ["O", 0.2167, 0.1825, 0.2859], ["O", 0.8097, 0.1104, 0.6715], ["O", 0.2037, 0.584, 0.4897], ["O", 0.0847, 0.8246, 0.476], ["O", 0.5638, 0.6209, 0.6113], ["Ti", 0.0937, 0.0845, 0.7889], ["O", 0.6973, 0.4397, 0.3553], ["O", 0.8631, 0.1415, 0.5633], ["O", 0.3159, 0.8394, 0.7621], ["Ti", 0.6078, 0.5208, 0.3247], ["O", 0.3035, 0.0149, 0.3261], ["Ti", 0.0365, 0.1512, 0.4238], ["O", 0.8268, 0.627, 0.5377], ["Ti", 0.1532, 0.8926, 0.5362], ["O", 0.8564, 0.5505, 0.4295], ["O", 0.3191, 0.5327, 0.3046], ["Si", 0.8343, 0.2525, 0.462], ["O", 0.0766, 0.5244, 0.3924], ["Ti", 0.8143, 0.2736, 0.5745], ["Si", 0.5706, 0.9584, 0.4618], ["O", 0.7318, 0.7045, 0.4671], ["O", 0.2027, 0.3296, 0.413], ["O", 0.7212, 0.8898, 0.7321], ["Si", 0.6255, 0.7949, 0.7782], ["O", 0.9313, 0.9451, 0.6668], ["O", 0.6653, 0.6953, 0.9164], ["O", 0.5119, 0.6403, 0.76], ["O", 0.4801, 0.2041, 0.3917], ["Ti", 0.9862, 0.1318, 0.6728], ["O", 0.2522, 0.3892, 0.2208], ["O", 0.7169, 0.7781, 0.8224], ["O", 0.9191, 0.8064, 0.3897], ["O", 0.0633, 0.1403, 0.6035], ["Ti", 0.5026, 0.1213, 0.5353], ["O", 0.6269, 0.1819, 0.5859], ["O", 0.8912, 0.4469, 0.6059], ["Si", 0.6737, 0.9662, 0.6896], ["O", 0.1243, 0.7207, 0.5697], ["O", 0.9839, 0.0574, 0.8408], ["Si", 0.4795, 0.7069, 0.6266], ["O", 0.1469, 0.4541, 0.5814], ["Si", 0.4819, 0.9536, 0.7689], ["O", 0.4807, 0.9779, 0.4191], ["O", 0.0364, 0.7251, 0.7142], ["Si", 0.5223, 0.4528, 0.6183], ["O", 0.2936, 0.2542, 0.7951], ["O", 0.6, 0.8595, 0.6442], ["O", 0.778, 0.5932, 0.8573], ["O", 0.9724, 0.6511, 0.3306], ["O", 0.8447, 0.091, 0.2752], ["Ti", 0.3365, 0.2628, 0.4017], ["O", 0.8829, 0.6923, 0.6402], ["Ti", 0.2023, 0.3208, 0.597], ["O", 0.9798, 0.0505, 0.4826], ["O", 0.1226, 0.3295, 0.6656], ["Ti", 0.4238, 0.6738, 0.3432], ["Ti", 0.9055, 0.7221, 0.4485], ["O", 0.4022, 0.7175, 0.5773], ["O", 0.5588, 0.9957, 0.7152], ["O", 0.5237, 0.461, 0.2645], ["Ti", 0.8141, 0.1653, 0.3303], ["Ti", 0.4467, 0.9968, 0.3547], ["Ti", 0.4198, 0.4592, 0.7843], ["O", 0.5045, 0.101, 0.7919], ["O", 0.1616, 0.1004, 0.3793], ["O", 0.4968, 0.9637, 0.513], ["Si", 0.9221, 0.7682, 0.3314], ["O", 0.6197, 0.4376, 0.6597], ["Ti", 0.9271, 0.6202, 0.5904], ["Ti", 0.8995, 0.7913, 0.6989], ["O", 0.3031, 0.0578, 0.7174], ["Ti", 0.9253, 0.0163, 0.5476], ["O", 0.0657, 0.5103, 0.7196], ["Ti", 0.5459, 0.6452, 0.438], ["O", 0.7354, 0.6473, 0.725], ["O", 0.581, 0.6494, 0.3693], ["O", 0.3605, 0.6233, 0.6682], ["O", 0.2592, 0.4489, 0.761], ["O", 0.2301, 0.0116, 0.8044], ["O", 0.0323, 0.9154, 0.3049], ["O", 0.5607, 0.2662, 0.4891], ["O", 0.0246, 0.9157, 0.5628], ["Ti", 0.3932, 0.1696, 0.7696], ["O", 0.592, 0.7963, 0.2934], ["O", 0.8293, 0.3337, 0.511], ["Ti", 0.1837, 0.892, 0.7509], ["O", 0.9942, 0.6044, 0.7994], ["Si", 0.6734, 0.4811, 0.7159], ["O", 0.2828, 0.3319, 0.5385], ["O", 0.5602, 0.4243, 0.5633], ["O", 0.5044, 0.5199, 0.8451], ["Ti", 0.6798, 0.6644, 0.5356], ["O", 0.997, 0.2946, 0.4542], ["O", 0.5185, 0.4348, 0.4356], ["Si", 0.6611, 0.6443, 0.8601], ["Ti", 0.3339, 0.3773, 0.2786], ["Si", 0.9696, 0.568, 0.741], ["O", 0.5334, 0.3839, 0.7516], ["O", 0.5742, 0.8167, 0.4528], ["O", 0.4956, 0.5672, 0.5042], ["O", 0.8051, 0.4581, 0.7279], ["O", 0.7327, 0.0846, 0.466], ["O", 0.3096, 0.2091, 0.4657], ["O", 0.3846, 0.8141, 0.3381], ["Ti", 0.2228, 0.6199, 0.5538], ["Ti", 0.4388, 0.3621, 0.5034], ["O", 0.8912, 0.3515, 0.3225], ["O", 0.7747, 0.2948, 0.4135], ["Ti", 0.2094, 0.4862, 0.7032], ["O", 0.7567, 0.8467, 0.551], ["O", 0.5528, 0.8805, 0.8012], ["H", 0.624, 0.8937, 0.2859], ["H", 0.9319, 0.0945, 0.2673], ["H", 0.2553, 0.4754, 0.212], ["H", 0.6749, 0.7837, 0.2948], ["H", 0.5831, 0.6918, 0.9303], ["H", 0.9188, 0.6052, 0.8179], ["H", 0.7831, 0.5474, 0.8868], ["H", 0.8912, 0.9758, 0.844]]}, "structure_after_r2scan": {"lattice_angstrom": [[11.0, 0.0, 0.0], [-5.5, 9.526, 0.0], [0.0, 0.0, 27.066]], "sites_fractional": [["Mo", 0.1774, 0.6841, 0.1032], ["S", 0.8433, 0.3487, 0.0459], ["S", 0.8449, 0.3501, 0.1615], ["Mo", 0.344, 0.0168, 0.104], ["S", 0.0106, 0.6836, 0.0456], ["S", 0.0108, 0.6833, 0.1613], ["Mo", 0.1767, 0.1822, 0.1033], ["S", 0.8437, 0.8493, 0.0457], ["S", 0.8436, 0.8499, 0.1615], ["Mo", 0.3439, 0.5168, 0.1036], ["S", 0.0103, 0.1825, 0.0455], ["S", 0.0101, 0.1818, 0.1601], ["Mo", 0.5102, 0.8496, 0.1036], ["S", 0.1775, 0.5168, 0.0457], ["S", 0.1769, 0.5181, 0.1605], ["Mo", 0.5114, 0.3502, 0.1041], ["S", 0.1774, 0.0159, 0.0459], ["S", 0.1763, 0.0158, 0.1614], ["Mo", 0.6776, 0.683, 0.1035], ["S", 0.3446, 0.35, 0.0461], ["S", 0.3427, 0.349, 0.161], ["Mo", 0.8433, 0.0157, 0.1033], ["S", 0.5106, 0.6831, 0.0459], ["S", 0.511, 0.6831, 0.1614], ["Mo", 0.6771, 0.183, 0.1041], ["S", 0.3444, 0.851, 0.0459], ["S", 0.3437, 0.8498, 0.1615], ["Mo", 0.8448, 0.5165, 0.1033], ["S", 0.5109, 0.1834, 0.0464], ["S", 0.5107, 0.1835, 0.162], ["Mo", 0.0102, 0.8497, 0.1036], ["S", 0.6774, 0.516, 0.0459], ["S", 0.6801, 0.5176, 0.1608], ["Mo", 0.0106, 0.3494, 0.1033], ["S", 0.6764, 0.0165, 0.0461], ["S", 0.6769, 0.0155, 0.1615], ["O", 0.343, 0.35, 0.6238], ["Si", 0.1821, 0.0436, 0.3083], ["Ti", 0.6178, 0.3354, 0.4083], ["O", 0.4101, 0.3867, 0.3347], ["O", 0.7709, 0.6947, 0.2886], ["Ti", 0.1774, 0.4837, 0.4202], ["O", 0.0099, 0.9104, 0.7479], ["O", 0.3694, 0.6009, 0.3981], ["O", 0.8915, 0.1131, 0.3685], ["O", 0.315, 0.0477, 0.5399], ["Ti", 0.9108, 0.4951, 0.3546], ["O", 0.0411, 0.1469, 0.7248], ["O", 0.6215, 0.0912, 0.3101], ["O", 0.249, 0.1758, 0.2712], ["O", 0.7996, 0.087, 0.6623], ["O", 0.2141, 0.5835, 0.4778], ["O", 0.0911, 0.833, 0.4602], ["O", 0.5497, 0.5954, 0.5956], ["Ti", 0.0926, 0.0886, 0.7786], ["O", 0.6963, 0.4432, 0.3449], ["O", 0.8923, 0.1662, 0.5516], ["O", 0.3077, 0.8286, 0.7565], ["Ti", 0.6108, 0.525, 0.3126], ["O", 0.2936, 0.9929, 0.3184], ["Ti", 0.0289, 0.1529, 0.4107], ["O", 0.789, 0.6117, 0.5474], ["Ti", 0.1499, 0.8884, 0.5226], ["O", 0.8708, 0.5678, 0.4165], ["O", 0.3606, 0.5617, 0.2876], ["Si", 0.8361, 0.2605, 0.4521], ["O", 0.0835, 0.5301, 0.38], ["Ti", 0.8203, 0.28, 0.563], ["Si", 0.5777, 0.9622, 0.4522], ["O", 0.746, 0.7099, 0.4594], ["O", 0.1981, 0.3283, 0.399], ["O", 0.7219, 0.8806, 0.7286], ["Si", 0.6191, 0.7852, 0.7736], ["O", 0.9194, 0.9254, 0.6589], ["O", 0.6396, 0.6599, 0.9121], ["O", 0.5038, 0.635, 0.7517], ["O", 0.4713, 0.2007, 0.3774], ["Ti", 0.9782, 0.1141, 0.6607], ["O", 0.1562, 0.343, 0.2509], ["O", 0.7023, 0.7601, 0.8186], ["O", 0.918, 0.8171, 0.372], ["O", 0.0637, 0.1227, 0.5934], ["Ti", 0.4998, 0.1257, 0.5253], ["O", 0.634, 0.1761, 0.5729], ["O", 0.8924, 0.4462, 0.5984], ["Si", 0.6685, 0.9424, 0.6827], ["O", 0.1179, 0.7143, 0.5543], ["O", 0.9863, 0.072, 0.8307], ["Si", 0.4744, 0.6875, 0.6161], ["O", 0.148, 0.4603, 0.5711], ["Si", 0.4753, 0.9406, 0.7602], ["O", 0.5046, 0.9851, 0.4046], ["O", 0.0074, 0.7003, 0.7314], ["Si", 0.503, 0.4255, 0.6049], ["O", 0.2888, 0.2473, 0.7847], ["O", 0.6021, 0.8283, 0.6389], ["O", 0.7565, 0.5667, 0.8513], ["O", 0.972, 0.6514, 0.3172], ["O", 0.8771, 0.1193, 0.2637], ["Ti", 0.3296, 0.2573, 0.3888], ["O", 0.9379, 0.7003, 0.6418], ["Ti", 0.1876, 0.3119, 0.5852], ["O", 0.9795, 0.0505, 0.4693], ["O", 0.0986, 0.3157, 0.6509], ["Ti", 0.4444, 0.6864, 0.3323], ["Ti", 0.9147, 0.7401, 0.4311], ["O", 0.4066, 0.7177, 0.5677], ["O", 0.5463, 0.9667, 0.7056], ["O", 0.5234, 0.4565, 0.2539], ["Ti", 0.8122, 0.1677, 0.3162], ["Ti", 0.4533, 0.9978, 0.3418], ["Ti", 0.4104, 0.4513, 0.7725], ["O", 0.5016, 0.093, 0.7796], ["O", 0.1581, 0.1015, 0.3632], ["O", 0.4906, 0.9678, 0.4997], ["Si", 0.9237, 0.7697, 0.315], ["O", 0.6072, 0.4202, 0.6459], ["Ti", 0.9314, 0.6205, 0.5852], ["Ti", 0.8968, 0.7806, 0.6954], ["O", 0.2926, 0.0446, 0.7098], ["Ti", 0.9299, 0.0215, 0.5353], ["O", 0.0549, 0.5046, 0.7049], ["Ti", 0.5465, 0.643, 0.428], ["O", 0.7207, 0.6334, 0.7092], ["O", 0.5962, 0.6538, 0.3609], ["O", 0.3516, 0.6035, 0.6561], ["O", 0.2484, 0.4353, 0.7467], ["O", 0.2284, 0.008, 0.7981], ["O", 0.036, 0.9138, 0.2876], ["O", 0.5563, 0.258, 0.4745], ["O", 0.0113, 0.9002, 0.5472], ["Ti", 0.3885, 0.1611, 0.7592], ["O", 0.626, 0.8253, 0.2913], ["O", 0.8349, 0.3467, 0.5004], ["Ti", 0.1757, 0.8831, 0.7483], ["O", 0.9498, 0.496, 0.7949], ["Si", 0.6606, 0.4668, 0.7022], ["O", 0.2704, 0.333, 0.5256], ["O", 0.5155, 0.3572, 0.5536], ["O", 0.4885, 0.5021, 0.8345], ["Ti", 0.6839, 0.6838, 0.5258], ["O", 0.9981, 0.2999, 0.4428], ["O", 0.5126, 0.4305, 0.4239], ["Si", 0.6425, 0.6213, 0.8545], ["Ti", 0.3331, 0.3695, 0.2708], ["Si", 0.948, 0.5311, 0.737], ["O", 0.5209, 0.3749, 0.7384], ["O", 0.5799, 0.8169, 0.4465], ["O", 0.5039, 0.5639, 0.4951], ["O", 0.7873, 0.4386, 0.7158], ["O", 0.7376, 0.0926, 0.4591], ["O", 0.3016, 0.2044, 0.4529], ["O", 0.3943, 0.8171, 0.325], ["Ti", 0.228, 0.6227, 0.542], ["Ti", 0.4269, 0.354, 0.4925], ["O", 0.8901, 0.3543, 0.3127], ["O", 0.7759, 0.3039, 0.404], ["Ti", 0.1941, 0.4711, 0.6896], ["O", 0.7539, 0.8661, 0.5414], ["O", 0.5482, 0.8742, 0.795], ["H", 0.6204, 0.8785, 0.2638], ["H", 0.9747, 0.1875, 0.2547], ["H", 0.1573, 0.4311, 0.2481], ["H", 0.6965, 0.7961, 0.2842], ["H", 0.5612, 0.6638, 0.9257], ["H", 0.8865, 0.5128, 0.8148], ["H", 0.767, 0.5277, 0.8817], ["H", 0.8919, 0.9983, 0.8379]]}, "definitions": "The barrier for holes is the channel's valence edge less the insulator's, and that for electrons is the insulator's conduction edge less the channel's. By our own rule, the glass's valence edge passes over one filled level for every 20 anions, which in oxides usually puts it 0.2 to 0.7 eV under the highest, and with nitrogen can put it further. Its conduction edge passes over up to as many empty levels that are spread over fewer than ten atoms.", "run_times": ["r²SCAN and HSE06 on the channel in our DFT code, 2 runs (3 to 12 atoms): 8 to 30 s each on 16 vCPUs (AMD EPYC, Intel Xeon).", "melt, quench and vibrations of the glass with PET-MAD, 6 runs (108 atoms): 1,566 to 6,342 s each on 4 vCPUs (AMD EPYC, Intel Xeon).", "r²SCAN relaxation of the glass in our DFT code, 6 runs (108 atoms): 240 to 844 s each on 16 vCPUs (AMD EPYC, Intel Xeon).", "levels of the glass in our DFT code, once with HSE06 and twice with dielectric-dependent PBE0, 6 runs (108 atoms): 323 to 597 s each on 16 vCPUs (AMD EPYC, Intel Xeon).", "melt and quench of the film with PET-MAD, 16 runs (132 atoms): 2,001 to 2,601 s each on 4 vCPUs (AMD EPYC).", "relaxation of the sheet on the film with PET-MAD and D3, 16 runs (168 atoms): 571 to 911 s each on 4 vCPUs (AMD EPYC).", "r²SCAN+rVV10 relaxation of the stack in our DFT code, 16 runs (168 atoms): 74 to 304 s each on 16 vCPUs (AMD EPYC, Intel Xeon)."]}